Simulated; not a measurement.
{"what": "The passage of one Pd atom through monolayer 1H-TaS₂ with one S vacancy in the upper face.", "series": ["Metals through monolayer 1H-TaS₂ with one S vacancy in the upper face (the metal changes)", "Pd through openings in monolayer 1H-TaS₂ (the opening changes)", "Pd through sheets with one chalcogen vacancy in the upper face (the sheet changes)"], "method": "Plane-wave PAW DFT in our DFT code, with a smooth cutoff about 390 eV, Gaussian smearing of 0.1 eV, a dipole correction and a search for lower electronic states at each minimum and top. Structures, and every value that names no other method, are from rev-vdW-DF2 on a shifted 2×2 k-mesh, at its own lattice constant. The values of r²SCAN+rVV10, RPBE are single points at those structures, and not their own minima or saddles. RPBE has no dispersion. In our tests r²SCAN+rVV10 made cells of this sheet magnetic with no guest, which is probably false and makes that method's values noisy. Each value under energies includes the change that rev-vdW-DF2 gave on a shifted 4×4 k-mesh. The periodic cell is neutral, with one guest, and the sheet free-standing, with no substrate, metal film or field. Energies are static, with no zero-point or thermal terms, and with collinear spin and no spin–orbit coupling.", "search": "The learned potential PET-MAD-S 1.6 proposed the structures: it dropped the atom on up to ten spots of each face (or of one, where they're alike) and put it at 16 random places in the sheet, all within 2.5 Å of the defect's middle, and relaxed 14 ways through, of which 2 had their minima relaxed in DFT. The minima and tops given here were then relaxed in rev-vdW-DF2, with every atom free and the cell fixed, the tops by a climbing elastic band. The atom was also dropped into the widest channel in rev-vdW-DF2 itself. The path is the lowest over all those hops, which may be joined through copies by symmetry. Hops that looked far lower than the highest weren't climbed. No path was tried on which the atom stays behind in place of one of the sheet's, so a lower route may exist.", "lab_check": "The barriers are unchecked, as we found no measured one for a metal's passage through a known opening. Against related measurements, mostly on supported sheets or bulk crystals, r²SCAN+rVV10 missed two of our marks. Taking a top under the free atom's energy plus 0.3 eV as passable, it gave 4 of 5 reported outcomes (3 of them inferred with DFT's help), but not the only one that was blocked, Au at bilayer silica. For K on graphene it gave a binding 46% (0.46 eV) stronger, and a height just over 7% lower, than those on graphite, against marks of 25% and 7%. It met our marks on 6 bond lengths in graphene's holes (1.2% off on average; 4 are EXAFS fits of N-doped carbon powders) and on adatoms' sites and magnetism (5 of 6 right, but not Co's site).", "known_errors": "The search can miss a lower path or minimum. A second one, with other random starts and twice the effort, moved 5 of 58 random cases' barriers by over 0.1 eV: one down by 0.4 eV (53%), and four up by 8 to 14%. Another learned potential led DFT to a barrier over 0.1 eV lower in 2 of 27 (by 4 to 5%), and to such a deeper minimum in 1 of 28 (by 7% of its binding). Cells about twice as large moved 10 barriers by 0.05 eV on average (1.5% of their mean, but 45% of the smallest), and their binding energies by up to 7%, though the cases that depend most on the k-mesh weren't among them. In 4 cases VASP, on the same structures, differed by up to 0.02 eV in the barrier (at most 8%) and up to 0.13 eV in the binding energy (29% of that one).", "definitions": "A minimum counts if the guest has pulled none of the sheet's atoms from its place and lies within 3.3 Å of the defect's axis, or else only where no other was found. A landing is the lowest such one that an atom dropped from that side relaxed into, which can lie within the sheet, or at which the proposed paths stopped at over 2.1 Å from the middle on that side, if the way from there has the same top. A barrier is the path's top over that landing, so it leaves out the energy to get away again afterwards. The binding energy is the free atom's and the empty sheet's, less that of the deepest minimum that counts, which needn't lie on the path. A height is over the sheet's middle plane, as that lies about the atom. The solid metal is fcc Pd.", "empty_sheet": {"cell": "Ta16S31", "unstrained_lattice_constant_A": 3.325, "faces_are_alike": false, "widest_straight_channel_radius_to_the_nuclei_A": 1.9, "cell_moment_muB": {"rev-vdW-DF2": 0.0, "r²SCAN+rVV10": 0.07, "RPBE": 0.0}, "work_function_of_the_upper_face_eV": 5.92, "about": "This is the lowest form that was found from starts near the plain cut. One whose atoms have hopped to other sites could be lower.", "largest_move_as_the_opening_relaxed_A": 0.66}, "free_atom_moment_muB": {"rev-vdW-DF2": 0.0, "r²SCAN+rVV10": 0.0, "RPBE": 0.0}, "energies": {"barrier_from_above_eV": {"rev-vdW-DF2": 2.51, "r²SCAN+rVV10": 2.6, "RPBE": 2.5}, "barrier_from_below_eV": {"rev-vdW-DF2": 2.35, "r²SCAN+rVV10": 2.44, "RPBE": 2.27}, "binding_energy_eV": {"rev-vdW-DF2": 3.88, "r²SCAN+rVV10": 4.14, "RPBE": 2.95}, "top_over_the_free_atom_eV": {"rev-vdW-DF2": -1.37, "r²SCAN+rVV10": -1.54, "RPBE": -0.44}, "deepest_minimum_over_the_solid_metal_eV": {"rev-vdW-DF2": 0.15}, "top_over_the_solid_metal_eV": {"rev-vdW-DF2": 2.65}, "deepest_minimum_over_an_adatom_on_the_perfect_sheet_eV": {"rev-vdW-DF2": -0.74, "r²SCAN+rVV10": -1.0, "RPBE": -0.65}, "top_over_an_adatom_on_the_perfect_sheet_eV": {"rev-vdW-DF2": 1.76, "r²SCAN+rVV10": 1.6, "RPBE": 1.86}}, "agreement": {"barrier_from_above": "The 3 functionals span 0.10 eV (4% of rev-vdW-DF2's value), and agree on the sign.", "binding_energy": "The 3 functionals span 1.19 eV (31% of rev-vdW-DF2's value), and agree on the sign.", "top_over_the_free_atom": "The 3 functionals span 1.10 eV (80% of rev-vdW-DF2's value), and agree on the sign."}, "rates": {"about": "log₁₀ of the passages a second of an atom at the upper landing, by Arrhenius's law with an assumed, and not calculated, attempt frequency of 10¹³ per second. It leaves out getting away on the far side, and the atom's leaving by easier ways.", "at_100_C": {"rev-vdW-DF2": -20.9, "r²SCAN+rVV10": -22.1, "RPBE": -20.8, "spread_in_decades": 1.4}, "at_400_C": {"rev-vdW-DF2": -5.8, "r²SCAN+rVV10": -6.5, "RPBE": -5.7, "spread_in_decades": 0.7}}, "landing_from_above": {"height_A": 1.64, "nearest_neighbours_A": {"Ta": [2.63, 2.63, 2.63]}, "guest_hirshfeld_moment_muB": 0.0, "guest_bader_charge_e": -0.45, "largest_move_of_a_sheet_atom_A": 0.63, "cell_moment_muB": {"rev-vdW-DF2": 0.0, "r²SCAN+rVV10": 1.89, "RPBE": 0.84}, "work_function_of_the_upper_face_eV": 5.91}, "landing_from_below": {"height_A": -1.49, "nearest_neighbours_A": {"S": [2.45], "Ta": [2.71, 2.71, 2.72]}, "guest_hirshfeld_moment_muB": 0.0, "guest_bader_charge_e": -0.14, "largest_move_of_a_sheet_atom_A": 1.85, "cell_moment_muB": {"rev-vdW-DF2": 0.0, "r²SCAN+rVV10": 0.17, "RPBE": 0.0}, "work_function_of_the_upper_face_eV": 5.89}, "top_of_the_path": {"height_A": 0.16, "nearest_neighbours_A": {"S": [2.3, 2.4, 2.61], "Ta": [2.68, 2.72, 2.79]}, "guest_hirshfeld_moment_muB": 0.0, "guest_bader_charge_e": -0.15, "sheet_bonds_opened": ["S–Ta from 2.38 to 4.31 Å", "S–Ta from 2.42 to 3.65 Å", "S–Ta from 2.51 to 4.41 Å"], "sheet_bonds_made": ["S–Ta from 3.92 to 2.41 Å"], "largest_move_of_a_sheet_atom_A": 1.83, "cell_moment_muB": {"rev-vdW-DF2": 0.0, "r²SCAN+rVV10": 0.13, "RPBE": 0.0}, "work_function_of_the_upper_face_eV": 5.72, "energy_of_bending_the_sheet_alone_eV": 3.34}, "path": {"about": "From above to below, in rev-vdW-DF2, without the finer mesh. Energies count from the landing from above, and the images' include the smearing's entropy.", "steps": [{"minimum_eV": 0.0, "height_A": 1.64, "nearest_neighbours_A": {"Ta": [2.63, 2.63, 2.63]}}, {"hop": "climbed", "top_eV": 0.18, "images_height_A": [1.64, 1.6, 1.51, 1.41, 1.3, 1.2, 1.12], "images_eV": [0.0, 0.02, 0.1, 0.18, 0.21, 0.19, 0.18], "images_cell_moment_muB": [0, 0, 0, 0, 0, 0, 0]}, {"minimum_eV": 0.15, "height_A": 1.12, "nearest_neighbours_A": {"S": [2.45], "Ta": [2.71, 2.71, 2.71]}}, {"hop": "climbed", "top_eV": 2.53, "images_height_A": [1.12, 1.37, 1.49, 1.42, 1.17, 0.85, 0.16, -0.4], "images_eV": [0.18, 0.41, 0.91, 1.94, 2.02, 2.13, 2.57, 2.2], "images_cell_moment_muB": [0, 0, 0, 0, 0, 0, 0, 0]}, {"minimum_eV": 2.18, "height_A": -0.4, "nearest_neighbours_A": {"S": [2.3, 2.46, 2.49, 2.52], "Ta": [2.74, 2.87, 2.97]}}, {"hop": "climbed", "top_eV": 2.36, "images_height_A": [-0.4, -0.5, -0.92, -1.03, -1.18, -1.26, -1.32, -1.44, -1.67], "images_eV": [2.2, 2.26, 2.38, 2.06, 1.66, 1.55, 1.0, 0.25, 0.0], "images_cell_moment_muB": [0, 0, 0, 0, 0, 0, 0, 0, 0]}, {"minimum_eV": 0.0, "height_A": -1.67, "nearest_neighbours_A": {"Ta": [2.63, 2.63, 2.63]}}, {"hop": "climbed", "top_eV": 0.18, "images_height_A": [-1.67, -1.65, -1.61, -1.56, -1.49], "images_eV": [0.0, 0.04, 0.15, 0.21, 0.18], "images_cell_moment_muB": [0, 0, 0, 0, 0]}, {"minimum_eV": 0.15, "height_A": -1.49, "nearest_neighbours_A": {"S": [2.45], "Ta": [2.71, 2.71, 2.72]}}], "crosses_this_far_from_the_axis_A": 1.5, "higher_paths_tops_eV": [3.13]}, "structures": {"about": "Cartesian positions in Å, from rev-vdW-DF2, of the guest and of 24 of the sheet's atoms about its way.", "cell": [[13.302, 0.0, 0.0], [-6.651, 11.52, 0.0], [0.0, 0.0, 17.0]], "empty": ["Ta -1.92 1.11 -0.05", "S 0.00 0.00 -0.91", "Ta -3.37 3.79 0.00", "S -1.64 2.89 1.57", "S -1.68 2.93 -1.62", "Ta 0.00 -2.22 -0.06", "S 1.67 -2.86 1.57", "S 1.70 -2.92 -1.63", "Ta 1.93 1.11 -0.06", "S 3.31 -0.02 1.57", "S 3.38 -0.01 -1.63", "Ta 0.00 3.83 -0.02", "S 1.64 2.88 1.57", "S 1.68 2.93 -1.63", "Ta 3.33 -1.92 -0.02", "S -4.97 -2.87 1.56", "S -4.98 -2.88 -1.57", "Ta -4.97 1.02 0.00", "S -3.32 -0.02 1.57", "S -3.37 -0.01 -1.62", "Ta -1.61 -4.81 0.00", "Ta -3.32 -1.92 -0.02", "S -1.67 -2.86 1.57", "S -1.70 -2.92 -1.63"], "landing_from_above": ["Pd -0.02 0.00 1.63", "Ta -1.74 1.01 -0.07", "S 0.00 0.00 -1.54", "Ta -3.35 3.84 0.01", "S -1.63 2.86 1.55", "S -1.65 2.92 -1.59", "Ta 0.01 -2.00 -0.07", "S 1.66 -2.84 1.55", "S 1.70 -2.89 -1.58", "Ta 1.74 1.00 -0.05", "S 3.29 -0.03 1.56", "S 3.34 -0.03 -1.58", "Ta 0.00 3.89 -0.01", "S 1.62 2.86 1.56", "S 1.64 2.91 -1.58", "Ta 3.37 -1.95 0.00", "S -4.98 -2.87 1.59", "S -5.00 -2.89 -1.57", "Ta -4.98 0.99 0.01", "S -3.29 -0.02 1.55", "S -3.35 -0.03 -1.59", "Ta -1.63 -4.80 0.01", "Ta -3.36 -1.94 -0.01", "S -1.66 -2.84 1.55", "S -1.70 -2.88 -1.59"], "landing_from_below": ["Pd -0.01 -0.01 -1.51", "Ta -1.92 1.11 0.05", "S 0.00 0.00 0.94", "Ta -3.38 3.81 -0.07", "S -1.68 2.96 1.57", "S -1.64 2.88 -1.62", "Ta 0.00 -2.22 0.05", "S 1.72 -2.94 1.57", "S 1.67 -2.86 -1.62", "Ta 1.92 1.11 0.03", "S 3.40 -0.03 1.56", "S 3.31 -0.03 -1.62", "Ta -0.01 3.85 -0.05", "S 1.68 2.96 1.56", "S 1.63 2.88 -1.62", "Ta 3.33 -1.93 -0.05", "S -4.99 -2.88 1.50", "S -4.97 -2.87 -1.65", "Ta -4.99 1.02 -0.07", "S -3.40 -0.03 1.57", "S -3.31 -0.02 -1.62", "Ta -1.61 -4.83 -0.07", "Ta -3.34 -1.93 -0.05", "S -1.72 -2.93 1.57", "S -1.67 -2.86 -1.62"], "top_of_the_path": ["Pd -1.47 -0.09 0.38", "Ta -2.52 2.19 1.31", "S 0.14 -0.03 -1.26", "Ta -3.71 4.03 -0.71", "S -1.07 3.14 2.71", "S -1.65 2.85 -0.81", "Ta 0.00 -2.24 -0.38", "S 1.64 -2.90 1.34", "S 1.78 -2.92 -1.84", "Ta 1.90 0.99 -0.01", "S 3.35 -0.12 1.55", "S 3.36 0.01 -1.65", "Ta 0.14 3.88 0.50", "S 1.86 2.76 1.75", "S 1.57 2.92 -1.38", "Ta 3.37 -1.96 -0.13", "S -4.97 -2.89 1.57", "S -5.03 -2.97 -1.62", "Ta -5.10 0.82 -0.13", "S -3.41 -0.01 1.79", "S -3.29 -0.03 -1.49", "Ta -1.66 -4.86 -0.11", "Ta -3.43 -2.01 -0.08", "S -1.59 -2.81 1.40", "S -1.78 -2.99 -1.78"]}, "run_times": ["relaxation with rev-vdW-DF2 in our DFT code (3 atoms): 9 s on 8 vCPUs (AMD EPYC).", "starting structures, relaxed by the learned potential PET-MAD-S 1.6 (47 atoms): 53 s on 4 vCPUs (AMD EPYC).", "rev-vdW-DF2 relaxations in our DFT code, with searches for lower electronic states, 25 runs (47 to 48 atoms): 70 to 562 s each on 16 vCPUs (AMD EPYC, Intel Xeon).", "a search for resting places and paths, by the learned potential PET-MAD-S 1.6 (48 atoms): 939 s on 8 vCPUs (AMD EPYC).", "rev-vdW-DF2 climbing elastic band in our DFT code, with a search for lower electronic states at its top, 6 runs (48 atoms): 360 to 952 s each on 16 vCPUs (AMD EPYC, Intel Xeon).", "single points in our DFT code, with searches for lower electronic states, by rev-vdW-DF2, r²SCAN+rVV10, RPBE, 5 runs (1 to 48 atoms): 136 to 4,493 s each on 16 vCPUs (AMD EPYC, Intel Xeon).", "single points in our DFT code, with searches for lower electronic states, by rev-vdW-DF2 (47 atoms): 172 s on 16 vCPUs (Intel Xeon).", "rev-vdW-DF2 relaxation of the solid metal in our DFT code (1 atoms): 19 s on 8 vCPUs (AMD EPYC)."]}